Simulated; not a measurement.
{"formula": "Ca3CuNi2(PO4)4", "space_group": "C2/c", "property": "effective masses", "method": {"name": "r²SCAN+U without spin–orbit coupling or phonons, as the bare bands' conductivity masses, averaged over each edge's carriers at 300 K", "program": "The DFT code and BoltzTraP2 26.3.1"}, "notes": ["A carrier's mass is the harmonic mean over directions.", "The distance to the next band is the least at one k-point, among the states within 0.1 eV of the edge.", "The masses are averaged over magnetic domains.", "The moments are held in their order, which a real crystal may have lost at 300 K. Another order, even of nearly the same energy, can halve or double a heavy mass.", "Values are capped at 50 mₑ. A heavier mass is only rough, and the interpolation's noise can make it far too light.", "These masses can depend strongly on the U, and with the same U two codes differed by a quarter in one of our tests. Real carriers in such a crystal may hop as small polarons, which are left out.", "The remaining notes are on the crystal's structure and ground state.", "r²SCAN+U can choose the wrong magnetic order, or give one to a crystal that really has none."], "caution": "Some of these results are doubtful; see the notes after them.", "values": {"electron_mass_mₑ": "over 50", "electron_masses_by_direction_mₑ": {"along b": 43, "at 12° from [10−1]": "over 50", "at 8° from [101]": "over 50"}, "electron_density_of_states_mass_mₑ": 19, "effective_density_of_conduction_states_at_300_K_per_cm3": 2e+21, "distance_to_the_next_conduction_band_of_its_spin_eV": 0.0, "hole_mass_mₑ": 15, "hole_masses_by_direction_mₑ": {"along b": 5.3, "along c": "over 50", "normal to the bc plane": "over 50"}, "hole_density_of_states_mass_mₑ": 12, "effective_density_of_valence_states_at_300_K_per_cm3": 1e+21, "distance_to_the_next_valence_band_of_its_spin_eV": 0.0}, "structure": {"cell": {"a": 17.874, "b": 4.796, "c": 16.806, "beta": 117.88}, "sites": [["Ca", "4e", 0, 0.2053, 0.25], ["Ca", "8f", 0.1549, 0.1957, 0.1383], ["Cu", "4c", 0.25, 0.25, 0], ["Ni", "8f", 0.0969, 0.2083, 0.4672], ["P", "8f", 0.0216, 0.3018, 0.6104], ["P", "8f", 0.2175, 0.2461, 0.3736], ["O", "8f", 0.0167, 0.3753, 0.1202], ["O", "8f", 0.0495, 0.1557, 0.6994], ["O", "8f", 0.066, 0.2018, 0.9631], ["O", "8f", 0.0917, 0.2567, 0.5817], ["O", "8f", 0.1308, 0.279, 0.3701], ["O", "8f", 0.2171, 0.0662, 0.5478], ["O", "8f", 0.2179, 0.3364, 0.2875], ["O", "8f", 0.2508, 0.0554, 0.8996]], "relaxed_in": "r²SCAN+U (U = 2.4 eV on Ni)", "starting_structure": "a calculated one from the Open Quantum Materials Database"}, "ground_state": {"method": "r²SCAN+U", "program": "dft", "energy_above_hull_meV_per_atom": 0, "magnetic_order": "antiferromagnetic"}, "notes_on_the_results": {"notes": ["Electrons: 43.0 mₑ along b, 3200 at 12° from [10−1] and 7500 at 8° from [101], with a harmonic mean of 130. Their density-of-states mass, with all bands and valleys, is 18.6 mₑ. Two bands of one spin meet at the edge, to within 5 meV.", "Holes: 5.33 mₑ along b, 76 along c and 1200 normal to the bc plane, with a harmonic mean of 14.9. Their density-of-states mass, with all bands and valleys, is 11.9 mₑ. At the edge's own wavevector, the next band of its spin lies 0.01 eV lower. Among the states within 0.1 eV of the edge, that vertical distance falls to zero.", "The gap of these bands, 1.97 eV, is well under HSE06's, 4.03, but HSE06 can overstate the gaps of such compounds, so either may be the nearer.", "The magnetic cell is twice as large as the crystal's primitive cell. That folds the bands, so the next band can be the same one, brought from another wavevector.", "The remaining notes are on the crystal's structure and ground state.", "The crystal has moments on Cu, which has no U, and in our tests on such compounds the gap in r²SCAN+U was typically a third of HSE06's."], "on_the_method": {"known_error": "We have no test on magnets or on bands as narrow as its electrons' and holes', whose masses depend strongly on the functional and the U, and whose real carriers often hop as small polarons."}}, "run_times": {"this_property": ["r²SCAN+U single point with band energies, 9 runs (104 atoms, 60 k-points, spin-polarised): from 4.3 min (bands at 26 k-points) to 11 min (bands at 108 k-points) on 16 vCPUs (AMD EPYC), summing to 78 min.", "BoltzTraP2, band interpolation and Boltzmann transport (104 atoms, 24 bands, 154 irreducible k-points): 4 s on 4 vCPUs (Intel Xeon).", "Together these used 21 vCPU-hours."]}}